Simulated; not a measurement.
{"formula": "MgAl10O16", "space_group": "R3m", "property": "orbital make-up of the electronic states", "method": {"name": "r²SCAN, with Löwdin's projections of the states", "program": "our DFT code", "known_error": "In our tests on 61 crystals, our DFT code and VASP agreed within 0.05 eV on a centre and 1 point on a share nine times in ten, but another choice of orbitals often changes a share by 10 to 60% of itself, and typically moves a centre by 0.1 eV, or by 0.3 for an early metal's d and 0.7 for a metal's p."}, "notes": ["Our DFT code projects the states on free atoms' orbitals, made orthogonal by Löwdin's method, and our own script averages over energy, so counts and shares are approximate.", "A shell's centre is the mean energy of the middle 80% of its filled states, over all its element's atoms, and its marks are the means around their 10% and 90% points. Its count includes its share of the bonds, so a formally empty shell has one too.", "What a shell has below the lowest energy that is counted, as in the 2s bands of N, O and F, is left out, so its count can be short.", "Energies are from the valence-band top, and states are counted down to −12 eV. A shell may have gaps between its marks, so its centre is a mean and needn't be a level. Weight in a distant band can pull a mark far out, and the centre too.", "The shares of the highest filled and the lowest empty state are means over any states that are degenerate with them. Those within 0.3 eV can differ, since a flatter band nearby can outweigh that state.", "The remaining notes are on the crystal's structure and ground state.", "The gap in r²SCAN is typically 20 to 30% too narrow, by our tests."], "caution": "Some of these results are doubtful; see the notes after them.", "values": {"filled_shells": {"Al 3p": {"electrons_per_atom": 0.7, "centre_eV": -3.98, "lower_mark_eV": -5.8, "upper_mark_eV": -1.9}, "O 2p": {"electrons_per_atom": 5.2, "centre_eV": -2.87, "lower_mark_eV": -5.7, "upper_mark_eV": -0.7}}, "shares_within_0.3_eV_of_the_valence_band_top_percent": {"O 2p": 97, "Al 3p": 1, "the rest": 2}, "shares_within_0.3_eV_of_the_conduction_band_bottom_percent": {"Al 3p": 6, "O 2p": 3, "the rest": 90}, "shares_of_the_highest_filled_state_percent": {"O 2p": 98, "the rest": 1}, "shares_of_the_lowest_empty_state_percent": {"Al 3p": 3, "O 2p": 1, "the rest": 96}}, "structure": {"cell": {"a": 5.659, "c": 27.115}, "sites": [["Mg", "3a", 0, 0, 0.0002], ["Al", "3a", 0, 0, 0.1186], ["Al", "3a", 0, 0, 0.3121], ["Al", "3a", 0, 0, 0.5], ["Al", "3a", 0, 0, 0.6207], ["Al", "9b", 0.1613, 0.8387, 0.8894], ["Al", "9b", 0.168, 0.832, 0.3964], ["O", "3a", 0, 0, 0.1873], ["O", "3a", 0, 0, 0.4343], ["O", "3a", 0, 0, 0.6873], ["O", "3a", 0, 0, 0.9275], ["O", "9b", 0.1542, 0.8458, 0.2675], ["O", "9b", 0.1654, 0.8346, 0.7625], ["O", "9b", 0.1659, 0.8341, 0.5236], ["O", "9b", 0.1871, 0.8129, 0.0214]], "relaxed_in": "r²SCAN", "starting_structure": "a calculated one from the Materials Project"}, "ground_state": {"method": "r²SCAN", "program": "our DFT code", "energy_above_hull_meV_per_atom": 30, "magnetic_order": "none"}, "notes_on_the_results": {"notes": ["The rest of the states lies in shells that aren't named, such as most elements' outer s, or in no orbital, as between the atoms. At the conduction-band bottom it is so large that the named shells are a poor description. Most metals' empty p shells aren't projected on, so their neighbours' counts and shares take in part of that weight."]}, "run_times": {"this_property": ["Our DFT code, r²SCAN single point with density of states (27 atoms, 5×5×5 k-mesh, 12×12×12 k-mesh for the density of states): 46 s on 16 vCPUs (AMD EPYC)."]}}